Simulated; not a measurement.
{"formula": "Ni3RuGe2", "space_group": "Pmc2_1", "property": "relaxed structure and formation energy", "method": {"name": "r²SCAN", "program": "dft", "known_error": "On alloys and other crystals with few anions or none in our tests, it missed measured formation enthalpies by 0.05 eV per atom and volumes by 1.5% on average. Its competing phases and elements may have used any of our builds. Put on one zero, their energies agreed within 0.13 meV per atom in nine of ten, but about one magnetic run in fifty ended in another state."}, "notes": ["A learned potential took the relaxation's first steps, and DFT finished it. No distortion of lower symmetry was looked for, except any that an order of spins or orbitals brings, so the crystal may be unstable against one.", "The hull is built from a list of measured and predicted phases of these elements, in the same method. Most of those were relaxed by a learned potential and then loosely by DFT, which in a few left the potential's cell as it was.", "In our tests the cohesive energies of 22 transition metals missed by 0.4 eV per atom on average, and a compound carries its elements' errors in proportion.", "The states at the Fermi level are averaged over about 0.1 eV.", "A label such as Ni1 counts that element's sites, in the structure's order.", "The formation energy is relative to ferromagnetic fcc Ni, hcp Ru and diamond Ge.", "Our list of phases has no other structure of this formula, so none was compared."], "structure": {"cell": {"a": 3.726, "b": 7.127, "c": 5.549}, "sites": [["Ni", "2a", 0, 0.0571, 0], ["Ni", "2a", 0, 0.308, 0.3893], ["Ni", "2b", 0.5, 0.183, 0.6937], ["Ru", "2b", 0.5, 0.4446, 0.0784], ["Ge", "2a", 0, 0.3644, 0.8038], ["Ge", "2b", 0.5, 0.1307, 0.2762]], "relaxed_in": "r²SCAN", "before_relaxation": {"source": "a calculated one from the Alexandria database", "space_group": "Pmc2_1", "cell": {"a": 3.788, "b": 7.247, "c": 5.538}, "sites": [["Ni", "2a", 0, 0.0506, 0], ["Ni", "2a", 0, 0.3094, 0.3859], ["Ni", "2b", 0.5, 0.1809, 0.6983], ["Ru", "2b", 0.5, 0.4484, 0.0782], ["Ge", "2a", 0, 0.3617, 0.8074], ["Ge", "2b", 0.5, 0.1343, 0.2712]]}}, "values": {"formation_energy_eV_per_atom": -0.238, "energy_above_hull_meV_per_atom": 16, "cohesive_energy_eV_per_atom": 4.91, "band_gap_eV": 0.0, "states_at_fermi_level_per_eV_per_atom": 0.39, "unenhanced_sommerfeld_coefficient_mJ_per_K2_per_mol_of_atoms": 0.92, "density_g_per_cm3": 9.52, "volume_Å3_per_atom": 12.28, "magnetic_order": "none", "dimensions_of_bonding": 3, "is_polar": true, "nearest_neighbours_Å": {"Ni–Ge": 2.28, "Ru–Ge": 2.47}, "neighbours": {"Ni1": "5 Ge (1 at 2.45, 2 at 2.47 and 2 at 2.61 Å) and 8 Ni at 2.67 to 2.89 Å", "Ni2": "4 Ge (1 at 2.33, 2 at 2.34 and 1 at 2.38 Å), 4 Ni (3 at 2.67 and 1 at 2.80 Å) and 4 Ru (2 at 2.72 and 2 at 2.77 Å)", "Ni3": "4 Ge (1 at 2.28 and 3 at 2.35 Å), 6 Ni (2 at 2.67, 2 at 2.68 and 2 at 2.75 Å) and 2 Ru at 2.73 and 2.83 Å", "Ru": "5 Ge (2 at 2.47, 1 at 2.49 and 2 at 2.62 Å), 6 Ni at 2.72 to 2.83 Å and 2 Ru at 2.88 Å", "Ge1": "5 Ni at 2.33 to 2.45 Å and 4 Ru (2 at 2.47 and 2 at 2.62 Å)", "Ge2": "8 Ni at 2.28 to 2.61 Å and 1 Ru at 2.49 Å"}, "shortest_distances_of_other_pairs_Å": {"Ge–Ge": 3.34}, "lowest_mixture_of_other_formulas": [{"formula": "Ni3Ge", "space_group": "Pm-3m", "share_of_atoms": 0.667, "formation_energy_eV_per_atom": -0.244, "structure_is_from": "the Materials Project"}, {"formula": "Ru2Ge3", "space_group": "Pbcn", "share_of_atoms": 0.278, "formation_energy_eV_per_atom": -0.326, "structure_is_from": "the Materials Project"}, {"formula": "Ru", "share_of_atoms": 0.056}], "energy_above_that_mixture_meV_per_atom": 16}, "notes_on_the_results": {"notes": ["The relaxed crystal is itself among the listed phases, one from Alexandria.", "No lower state came from starting with parallel or opposed spins."]}, "run_times": {"relaxation_and_ground_state": ["The learned potential PET-OMat, first guess at the structure, which DFT may not use (12 atoms): 8 s on 4 vCPUs (AMD EPYC).", "r²SCAN single point, 8 runs (12 atoms): from 16 s (240 k-points, light settings) to 47 s (600 k-points) on 4 vCPUs (AMD EPYC), summing to 4.0 min.", "r²SCAN single point, 5 runs (spin-polarised, light settings): from 16 s (12 atoms, 224 k-points) to 37 s (24 atoms, 135 k-points) on 16 vCPUs (AMD EPYC), summing to 2.2 min.", "r²SCAN relaxation (12 atoms, 240 k-points, 6 steps): 20 s on 16 vCPUs (AMD EPYC).", "r²SCAN single point with band energies (12 atoms, 280 k-points, bands at 270 k-points): 35 s on 16 vCPUs (Intel Xeon).", "Together these used 66 vCPU-minutes."]}}